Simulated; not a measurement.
{"formula": "CuAuAl", "space_group": "C2/m", "property": "plasma frequency and Fermi velocity", "method": {"name": "r²SCAN", "program": "The DFT code and BoltzTraP2 26.3.1", "known_error": "In our tests on 28 metals, its plasma frequencies missed the measured ones by 13% in the median and were mostly too high, most of all in the magnets Fe and FeSn, at 1.7 and 2.6 times the measured."}, "notes": ["BoltzTraP2 interpolated the bands from 614 irreducible k-points. The sums over the Fermi surface are at 300 K, without spin–orbit coupling. The plasma frequency is Drude's, unscreened. All electrons are taken to have one mean free path λ, which isn't calculated. Correlations that make electrons heavier are left out."], "caution": "The crystal's structure or ground state is in some doubt; see the notes after the results.", "values": {"plasma_frequency_eV": 6.89, "rms_fermi_velocity_1e5_m_per_s": 10.2, "resistivity_times_mean_free_path_1e-16_ohm_m2": 10.9, "lowest_plasma_frequency_eV": 6.31, "highest_plasma_frequency_eV": 7.59, "resistivity_times_mean_free_path_along_best_axis_1e-16_ohm_m2": 8.94, "resistivity_times_mean_free_path_along_worst_axis_1e-16_ohm_m2": 13.1}, "structure": {"cell": {"a": 8.335, "b": 3.624, "c": 6.428, "beta": 105.52}, "sites": [["Cu", "4i", 0.1405, 0, 0.4346], ["Au", "4i", 0.4039, 0, 0.2651], ["Al", "4i", 0.3247, 0, 0.854]], "relaxed_in": "r²SCAN", "starting_structure": "a calculated one from the Alexandria database"}, "ground_state": {"method": "r²SCAN", "program": "dft", "energy_above_hull_meV_per_atom": 20, "magnetic_order": "none"}, "notes_on_the_results": {"notes": ["The plasma frequency is 7.59 eV at 9° from [10−1], 6.70 along b and 6.31 at 23° from the normal to the ab plane, with a root mean square of 6.89. On their own k-mesh, these sums have 0.27 states per eV and atom at the Fermi level.", "The resistivity times λ is 8.94 × 10⁻¹⁶ Ω m² at 10° from [10−1], 11.5 along b and 13.1 at 22° from the normal to the ab plane, with a harmonic mean of 10.9.", "The remaining notes are on the crystal's structure and ground state.", "Another structure of this formula, one from Alexandria in space group I4mm, lies 6 meV per atom below the crystal."]}, "run_times": {"this_property": ["r²SCAN single point with band energies (6 atoms, 480 k-points, bands at 224 k-points): 18 s on 4 vCPUs (Intel Xeon).", "r²SCAN single point with band energies, 2 runs (6 atoms, 480 k-points): 12 s (bands at 320 k-points) and 16 s (bands at 614 k-points) on 16 vCPUs (Intel Xeon).", "BoltzTraP2, band interpolation and Boltzmann transport, 2 runs (6 atoms, 5 bands): 8 s (614 irreducible k-points) and 10 s (224 irreducible k-points) on 4 vCPUs (Intel Xeon).", "Together these used 9.9 vCPU-minutes."]}}